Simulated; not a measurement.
{"formula": "Y3Pd2PtSn3", "space_group": "P-62m", "property": "relaxed structure and formation energy", "method": {"name": "r²SCAN", "program": "dft", "known_error": "On alloys and other crystals with few anions or none in our tests, it missed measured formation enthalpies by 0.05 eV per atom and volumes by 1.5% on average. Its competing phases and elements may have used any of our builds. Put on one zero, their energies agreed within 0.13 meV per atom in nine of ten, but about one magnetic run in fifty ended in another state."}, "notes": ["A learned potential took the relaxation's first steps, and DFT finished it. No distortion of lower symmetry was looked for, except any that an order of spins or orbitals brings, so the crystal may be unstable against one.", "The values with spin–orbit coupling rest on a further run, with no atom moved. All the others leave it out.", "The hull is built from a list of measured and predicted phases of these elements, in the same method. Most of those were relaxed by a learned potential and then loosely by DFT, which in a few left the potential's cell as it was.", "In our tests the cohesive energies of 22 transition metals missed by 0.4 eV per atom on average, and a compound carries its elements' errors in proportion.", "The states at the Fermi level are averaged over about 0.1 eV.", "The formation energy is relative to hcp Y (ferromagnetic in r²SCAN, unlike the real metal; the moments lower that metal by about 40 meV per Y atom), fcc Pd (ferromagnetic in r²SCAN, unlike the real metal; the moments lower that metal by about 10 meV per Pd atom), fcc Pt and grey Sn.", "Our list of phases has no other structure of this formula, so none was compared.", "r²SCAN puts grey tin, the reference for Sn, about 0.1 eV per atom too far below white tin, the metal (against the real difference in Mehl et al., arXiv:2010.07168). So a metal's formation energy can be about 0.1 eV too high for each Sn atom, as our fit to measured intermetallics also finds, with a wide scatter. That changes its energy above the hull only where elemental Sn is a competing phase."], "values": {"formation_energy_eV_per_atom": -1.042, "energy_above_hull_meV_per_atom": 13, "cohesive_energy_eV_per_atom": 5.04, "band_gap_eV": 0.0, "states_at_fermi_level_per_eV_per_atom": 0.33, "unenhanced_sommerfeld_coefficient_mJ_per_K2_per_mol_of_atoms": 0.77, "density_g_per_cm3": 8.76, "volume_Å3_per_atom": 21.72, "magnetic_order": "none", "formation_energy_with_spin_orbit_eV_per_atom": -1.036, "band_gap_with_spin_orbit_eV": 0.0, "states_at_fermi_level_with_spin_orbit_per_eV_per_atom": 0.33, "dimensions_of_bonding": 3, "is_polar": false, "nearest_neighbours_Å": {"Pt–Sn": 2.79, "Pd–Sn": 2.82, "Y–Pt": 3.03}, "neighbours": {"Y": "1 Pt at 3.03 Å, 4 Pd at 3.04 Å and 6 Sn (2 at 3.23 and 4 at 3.33 Å)", "Pd": "3 Sn at 2.82 Å and 6 Y at 3.04 Å", "Pt": "6 Sn at 2.79 Å and 3 Y at 3.03 Å", "Sn": "2 Pt at 2.79 Å, 2 Pd at 2.82 Å, 6 Y (2 at 3.23 and 4 at 3.33 Å) and 2 Sn at 3.36 Å"}, "shortest_distances_of_other_pairs_Å": {"Y–Y": 3.96}, "lowest_mixture_of_other_formulas": [{"formula": "YPdSn", "space_group": "Pnma", "share_of_atoms": 0.5, "formation_energy_eV_per_atom": -0.989, "structure_is_from": "the Materials Project"}, {"formula": "Y3PdPt2Sn3", "space_group": "P-62m", "share_of_atoms": 0.5, "formation_energy_eV_per_atom": -1.12, "structure_is_from": "OQMD"}], "energy_above_that_mixture_meV_per_atom": 13}, "structure": {"cell": {"a": 7.504, "c": 4.008}, "sites": [["Y", "3f", 0.4033, 0, 0], ["Pd", "2d", "1/3", "2/3", 0.5], ["Pt", "1a", 0, 0, 0], ["Sn", "3g", 0.7411, 0, 0.5]], "relaxed_in": "r²SCAN", "before_relaxation": {"source": "a calculated one from the Open Quantum Materials Database", "space_group": "P-62m", "cell": {"a": 7.534, "c": 4.032}, "sites": [["Y", "3f", 0.4057, 0, 0], ["Pd", "2d", "1/3", "2/3", 0.5], ["Pt", "1a", 0, 0, 0], ["Sn", "3g", 0.7415, 0, 0.5]]}}, "notes_on_the_results": {"notes": ["No lower state came from starting with parallel or opposed spins."]}, "run_times": {"relaxation_and_ground_state": ["The learned potential PET-MAD, first guess at the structure, which DFT may not use (9 atoms): 16 s on 4 vCPUs (AMD EPYC).", "r²SCAN single point, 10 runs (9 atoms): from 10 s (225 k-points, light settings) to 29 s (225 k-points, spin-polarised, light settings) on 4 vCPUs (AMD EPYC), summing to 2.8 min.", "r²SCAN single point, 4 runs (18 atoms, spin-polarised, light settings): from 14 s (5×5×5 k-mesh) to 30 s (162 k-points) on 16 vCPUs (AMD EPYC), summing to 94 s.", "r²SCAN relaxation (9 atoms, 225 k-points, 4 steps): 19 s on 4 vCPUs (AMD EPYC).", "r²SCAN single point with band energies (9 atoms, 270 k-points, bands at 120 k-points): 15 s on 16 vCPUs (AMD EPYC).", "r²SCAN single point with density of states (9 atoms, 112 k-points, 896-point k-mesh for the density of states): 20 s on 4 vCPUs (AMD EPYC).", "r²SCAN+SOC single point with density of states (9 atoms, 112 k-points, 896-point k-mesh for the density of states): 21 s on 16 vCPUs (AMD EPYC).", "Together these used 50 vCPU-minutes."]}}